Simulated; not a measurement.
{"formula": "Hf2Cu2Zn", "space_group": "P4/mbm", "property": "optical response and colour of a metal", "method": {"name": "r²SCAN", "program": "dft", "known_error": "In our tests on 21 metals, its reflectance near 633 nm missed the measured one by 4 percentage points in the median, but by 19 to 28 in copper, TiN and AuAl₂, and in an earlier test by 38 in VN."}, "notes": ["The spectrum is that of independent particles, without local fields or spin–orbit coupling. The free electrons' damping isn't calculated, but taken as 0.1 eV. The transitions between bands are smeared by 0.1 eV, and their lifetimes, which would smooth peaks and dips, are left out.", "A reflectance is a flat surface's at normal incidence, and the colour is that of its mirror reflection in daylight. They and ε are means over polarisations. The film is free-standing and has that mean ε, and the sunlight is AM1.5G. The sphere is far smaller than the wavelength, and a value for a range is a mean over photon energy.", "r²SCAN puts the filled d bands of Cu too high, so any transitions from them begin too low, in a true metal by some tenths of an eV.", "The lowest plasmon is taken as the first energy at which ε₁ rises through zero with an ε₂ under 2, or under 5 if that zero is sharp. The strongest peak of energy loss can lie far higher. Over 8 eV ε₁ often grazes zero, so the plasmon can be many eV wide, and another zero could have counted. Its energy hasn't been tested against measurement."], "values": {"unscreened_plasma_energy_of_free_electrons_eV": 3.57, "least_unscreened_plasma_energy_over_polarisations_eV": 2.37, "polarisation_of_plasmon_and_onset": "along c", "lowest_plasmon_eV": 15.68, "interband_onset_eV": null, "reflectance_percent": {"450 nm": 50, "550 nm": 51, "633 nm": 56, "650 nm": 57}, "permittivity_at_633_nm": {"ε1": -2.1, "ε2": 21}, "interband_ε2": {"0.5 eV": 39, "0.75 eV": 40, "1 eV": 31, "1.25 eV": 26, "1.5 eV": 24, "2 eV": 19, "3 eV": 13, "5 eV": 9.0}, "plasmonic_quality_−ε1/ε2_at_633_nm": 0.1, "colour_CIELAB": {"L*": 77, "a*": 1, "b*": 2, "C*": 2}, "sunlight_absorbed_by_an_opaque_piece_percent": 43, "daylight_through_a_10_nm_film_percent": 25, "width_of_hyperbolic_range_eV": 0.0, "absorption_of_a_small_sphere_in_water_um2_per_um3": {"400 to 700 nm": 16, "700 to 1350 nm": 5.1}, "mean_interband_ε2_from_800_to_2500_nm": 32}, "structure": {"cell": {"a": 6.828, "c": 3.514}, "sites": [["Hf", "4g", 0.1702, 0.6702, 0], ["Cu", "4h", 0.3726, 0.8726, 0.5], ["Zn", "2b", 0, 0, 0.5]], "relaxed_in": "r²SCAN", "starting_structure": "a calculated one from the Alexandria database"}, "ground_state": {"method": "r²SCAN", "program": "dft", "energy_above_hull_meV_per_atom": 43, "magnetic_order": "none"}, "notes_on_the_results": {"notes": ["The free electrons' plasma energy is 3.57 eV (2.4 across c and 5.2 along c). The plasmon is given for light polarised along c, where the crystal conducts best. That polarisation's ε₁ first rises through zero at 2.10 eV, but with an ε₂ of 13 that is too damped to count as a plasmon. The lowest zero that is sharp, or has little loss, is the plasmon at 15.68 eV.", "Up to 8 eV, the mean ε₂ of the transitions between bands has a local peak of 9.6 at 5.6 eV. For light polarised along c, the ε₂ of the transitions between bands is already over 1 at 0.3 eV, the lowest energy that is looked at, so no onset is given. A clear window, in which it stays under 1 just above the plasmon, is looked for only where the plasmon lies under 5 eV.", "At 633 nm, depending on the polarisation, it reflects 57% across c and 55% along c, a contrast of 3 points by the unrounded values.", "Between 0.5 and 5 eV, a small sphere of it in water absorbs with its most prominent peak at 3.96 eV, where its cross-section for each volume is 52 μm² per μm³ and ε is −2.1 + 7.4i for the polarisation that absorbs most. The sphere's plasmon needs ε₁ near −3.5 and a small ε₂.", "From 0.46 eV to 1.85 eV, ε₁ is negative for one polarisation and positive for another, and that is the widest of several such stretches. But to count as hyperbolic it has to be larger in size than ε₂ in both, and no such range is 0.05 eV wide. Within that stretch it comes nearest at 1.39 eV, where ε is 7.0 + 25i across c and −5.9 + 22i along c."]}, "run_times": {"this_property": ["r²SCAN single point with independent-particle optics (10 atoms, 350 k-points, 175-point k-mesh for the optics, 174 bands, k·p interpolation between the k-points): 94 s on 4 vCPUs (Intel Xeon)."]}}